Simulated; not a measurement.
{"series": "Light atoms in amorphous Ta₅₀C₂₅N₂₅", "what_changes": "the guest", "about": "These values are gathered from the members' own records, and the series may have further members that aren't given here. A pair of members is compared in the methods that have both. The methods disagree on it if two put it in opposite orders, each by more than any stated margin, and it's otherwise too close to tell if one is within that margin. Signs are counted likewise. A percentage is null where the mean size is within the margin. Agreement between methods doesn't show that they're right.", "quantities": [{"quantity": "the solution energy at a cell's lowest site, from the element's gas (or diamond, or α-boron), in eV", "methods_and_checks": ["Plane-wave PAW DFT in VASP 6.6.1, as means over periodic cells of 100 to 120 atoms that learned potentials quenched. The learned potential PET-MAD-S 1.6 mapped the guest's sites and hops. r²SCAN chose among them, and relaxed the lowest site and the highest saddle. PBEsol and RPBE are single points on those structures, scaled to their own volumes of the host, and may themselves prefer others. No value includes vibrations, and the search can miss a lower site or chain. Between the cells of one glass, the activation energy of diffusion has a standard deviation of about 15%. The solution energy's is 0.06 eV for H in alloys and 0.2 eV in nitrides and carbides (of a typical 0.4 eV), 0.2 to 0.3 eV for N, O and F (about 10%), 0.3 to 0.4 eV for B, C and Cl (35 to 50%), and 0.2, 0.45 and 0.7 eV for He, S and Ar (about 20%). Br's is 0.7 eV, as large as its typical value. A smaller difference between two hosts may be chance. This sort of case hasn't been checked against measurements. For H in metallic glasses, the same calculation mostly gave barriers that were too high, by 30 to 80%, and too low a D."], "members": [{"member": "H", "note": "Its record lists doubts.", "r²SCAN": -0.5, "PBEsol": -0.58, "RPBE": -0.29}, {"member": "C", "note": "The chain is one on which the added C atom itself travels. Trading places with the host's own C wasn't searched, and may be easier. Its record lists doubts.", "r²SCAN": -0.44, "PBEsol": -0.36, "RPBE": -0.28}, {"member": "N", "note": "The mean activation energies are over only 2 of the 3 cells. The chain is one on which the added N atom itself travels. Trading places with the host's own N wasn't searched, and may be easier. Its record lists doubts.", "r²SCAN": -1.93, "PBEsol": -2.07, "RPBE": -1.3}, {"member": "O", "note": "Its record lists doubts.", "r²SCAN": -4.03, "PBEsol": -4.0, "RPBE": -3.36}, {"member": "F", "note": "Its record lists doubts.", "r²SCAN": -3.9, "PBEsol": -3.58, "RPBE": -3.22}, {"member": "Cl", "note": "Its record lists doubts.", "PBEsol": -0.92, "RPBE": -0.2}]}, {"quantity": "the activation energy of permeation: the highest saddle on the lowest endless chain, from the element's gas (or diamond, or α-boron), in eV", "methods_and_checks": ["Plane-wave PAW DFT in VASP 6.6.1, as means over periodic cells of 100 to 120 atoms that learned potentials quenched. The learned potential PET-MAD-S 1.6 mapped the guest's sites and hops. r²SCAN chose among them, and relaxed the lowest site and the highest saddle. PBEsol and RPBE are single points on those structures, scaled to their own volumes of the host, and may themselves prefer others. No value includes vibrations, and the search can miss a lower site or chain. Between the cells of one glass, the activation energy of diffusion has a standard deviation of about 15%. The solution energy's is 0.06 eV for H in alloys and 0.2 eV in nitrides and carbides (of a typical 0.4 eV), 0.2 to 0.3 eV for N, O and F (about 10%), 0.3 to 0.4 eV for B, C and Cl (35 to 50%), and 0.2, 0.45 and 0.7 eV for He, S and Ar (about 20%). Br's is 0.7 eV, as large as its typical value. A smaller difference between two hosts may be chance. This sort of case hasn't been checked against measurements. For H in metallic glasses, the same calculation mostly gave barriers that were too high, by 30 to 80%, and too low a D."], "members": [{"member": "H", "note": "Its record lists doubts.", "r²SCAN": 1.02, "PBEsol": 0.87, "RPBE": 1.12}, {"member": "C", "note": "The chain is one on which the added C atom itself travels. Trading places with the host's own C wasn't searched, and may be easier. Its record lists doubts.", "r²SCAN": 2.91, "PBEsol": 2.74, "RPBE": 2.71}, {"member": "N", "note": "The mean activation energies are over only 2 of the 3 cells. The chain is one on which the added N atom itself travels. Trading places with the host's own N wasn't searched, and may be easier. Its record lists doubts.", "r²SCAN": 1.43, "PBEsol": 1.17, "RPBE": 1.73}, {"member": "O", "note": "Its record lists doubts.", "r²SCAN": -1.44, "PBEsol": -1.39, "RPBE": -0.98}, {"member": "F", "note": "Its record lists doubts.", "r²SCAN": -1.14, "PBEsol": -0.75, "RPBE": -0.48}, {"member": "Cl", "note": "Its record lists doubts.", "r²SCAN": 3.88, "PBEsol": 3.56, "RPBE": 4.08}], "agreement": {"margin": 0.05, "all methods": {"on_each_member's_sign": {"agree": 6, "disagree": 0}, "on_each_pair's_order": {"agree": 15, "disagree": 0}}, "PBEsol against r²SCAN": {"on_each_member's_sign": {"agree": 6, "disagree": 0}, "on_each_pair's_order": {"agree": 15, "disagree": 0}, "mean_difference": -0.0767, "mean_absolute_difference_as_percent_of_the_mean_size": 11.3, "mean_absolute_difference_in_changes_between_members_as_percent_of_their_mean_size": 11.5}, "RPBE against r²SCAN": {"on_each_member's_sign": {"agree": 6, "disagree": 0}, "on_each_pair's_order": {"agree": 15, "disagree": 0}, "mean_difference": 0.253, "mean_absolute_difference_as_percent_of_the_mean_size": 16.2, "mean_absolute_difference_in_changes_between_members_as_percent_of_their_mean_size": 14.0}}}, {"quantity": "the activation energy of diffusion: the highest saddle on the lowest endless chain, over the lowest site, in eV", "methods_and_checks": ["Plane-wave PAW DFT in VASP 6.6.1, as means over periodic cells of 100 to 120 atoms that learned potentials quenched. The learned potential PET-MAD-S 1.6 mapped the guest's sites and hops. r²SCAN chose among them, and relaxed the lowest site and the highest saddle. PBEsol and RPBE are single points on those structures, scaled to their own volumes of the host, and may themselves prefer others. No value includes vibrations, and the search can miss a lower site or chain. Between the cells of one glass, the activation energy of diffusion has a standard deviation of about 15%. The solution energy's is 0.06 eV for H in alloys and 0.2 eV in nitrides and carbides (of a typical 0.4 eV), 0.2 to 0.3 eV for N, O and F (about 10%), 0.3 to 0.4 eV for B, C and Cl (35 to 50%), and 0.2, 0.45 and 0.7 eV for He, S and Ar (about 20%). Br's is 0.7 eV, as large as its typical value. A smaller difference between two hosts may be chance. This sort of case hasn't been checked against measurements. For H in metallic glasses, the same calculation mostly gave barriers that were too high, by 30 to 80%, and too low a D."], "members": [{"member": "H", "note": "Its record lists doubts.", "r²SCAN": 1.52, "PBEsol": 1.45, "RPBE": 1.41}, {"member": "C", "note": "The chain is one on which the added C atom itself travels. Trading places with the host's own C wasn't searched, and may be easier. Its record lists doubts.", "r²SCAN": 3.34, "PBEsol": 3.1, "RPBE": 2.99}, {"member": "N", "note": "The mean activation energies are over only 2 of the 3 cells. The chain is one on which the added N atom itself travels. Trading places with the host's own N wasn't searched, and may be easier. Its record lists doubts.", "r²SCAN": 3.38, "PBEsol": 3.27, "RPBE": 3.06}, {"member": "O", "note": "Its record lists doubts.", "r²SCAN": 2.59, "PBEsol": 2.61, "RPBE": 2.38}, {"member": "F", "note": "Its record lists doubts.", "r²SCAN": 2.76, "PBEsol": 2.83, "RPBE": 2.74}, {"member": "Cl", "note": "Its record lists doubts.", "r²SCAN": 4.55, "PBEsol": 4.48, "RPBE": 4.28}], "agreement": {"margin": 0.05, "all methods": {"on_each_member's_sign": {"agree": 6, "disagree": 0}, "on_each_pair's_order": {"agree": 14, "disagree": 0, "too_close_to_tell": 1}}, "PBEsol against r²SCAN": {"on_each_member's_sign": {"agree": 6, "disagree": 0}, "on_each_pair's_order": {"agree": 14, "disagree": 0, "too_close_to_tell": 1}, "mean_difference": -0.0667, "mean_absolute_difference_as_percent_of_the_mean_size": 3.2, "mean_absolute_difference_in_changes_between_members_as_percent_of_their_mean_size": 10.7}, "RPBE against r²SCAN": {"on_each_member's_sign": {"agree": 6, "disagree": 0}, "on_each_pair's_order": {"agree": 14, "disagree": 0, "too_close_to_tell": 1}, "mean_difference": -0.213, "mean_absolute_difference_as_percent_of_the_mean_size": 7.1, "mean_absolute_difference_in_changes_between_members_as_percent_of_their_mean_size": 12.9}}}]}